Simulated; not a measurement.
{"material": "amorphous SiO₂/largely crystalline HfO₂ with an oxide layer of 50% Ba and 50% La, at 3.6×10¹⁴ cations/cm²", "family": "thinner and thicker dipole layers between amorphous silica and largely crystalline hafnia", "design": {"dopant": "La", "codopant": "Ba", "share": 50, "cations": 4}, "added_cations_1e14_per_cm2": {"Ba": 1.81, "La": 1.81}, "method": "Learned potentials made this structure. NEP89 quenched the two films, and PET-MAD relaxed them, and then, with every mass set to 25 u, melted the middle of the stack at 5000 K, held it at 3200 K for 4.5 ps, cooled it to 1400 K in 9 ps and then to 100 K, and relaxed it. r²SCAN at 500 eV (PAW, Γ point, dipole correction) then relaxed it for up to 12 steps, towards 0.12 eV/Å. Atoms tagged 0 stayed where the potentials put them, and those tagged 2 moved as one body. The undoped stacks' and crystalline oxides' values were calculated beforehand in the DFT code, with the same PAW files. A threshold shift is the vacuum step of a blank, which is the same stack with a layer of HfO₂, less this stack's. The blank's layer has as many cations as this one. What HSE06 adds to the blank is taken from a blank with eight. No cell was tested for whether bonds still join the silica to the hafnia.", "check_against_measurements": "At this dose the method failed its check. With La, Al and Y, mean shifts from the blank were 0.165 V off, where predicting no shift gives 0.166, though the three came out in the measured order. From the stack with no layer, which wasn't the check's zero, they were 0.05 V off. The measured values were interpolated or scaled from other doses, and the other elements and quantities are unchecked at this one. No measured shift was compared for Ba. Measured with La alone, in other stacks: −55 mV for each 10¹⁴/cm² (Suarez-Segovia et al., IEEE Electron Device Letters), and −0.35 V from a cap of unknown dose (Sato et al., VLSI Symposium 2008).", "limits": "There is no silicon channel, gate metal or fixed charge, and the layer was put at the interface by hand. The potentials have no explicit long-range electrostatics. PET-MAD's energies favour large dipoles more than r²SCAN's do, so it probably exaggerates differences between layers. The slab's free faces can set its gap. The melt's height is fixed by an assumed volume for each oxide, which the added thickness mostly repeats.", "note": "This is one small glass. Its step scatters from glass to glass by 0.6 to 1.2 V, depending on the layer, so only the mean of many is a prediction. A state's shares are as the DFT code divides it among the atoms, and another division would give other shares.", "zero_of_the_shifts": "The blank only adds HfO₂ to HfO₂, which should shift nothing, yet its vacuum step lies 0.21 ± 0.05 V from that of the stack with no layer, for an unknown cause. So the zero of these shifts is unsure by about that much, and those from the blank were mostly more negative than the measured ones.", "threshold_shift_of_all_cells_V": {"mean": -0.642, "standard_error": 0.069, "cells": 128, "mean_from_the_stack_with_no_layer": -0.429}, "r2SCAN": {"vacuum_step_hafnia_less_silica_eV": -1.514, "slab_gap_eV": 3.61, "highest_filled_state_shares": {"O": 0.94, "Si": 0.05, "Hf": 0.0, "Ba": 0.01, "La": 0.0}, "lowest_empty_state_shares": {"O": 0.43, "Si": 0.0, "Hf": 0.5, "Ba": 0.05, "La": 0.02}, "threshold_shift_V": 0.085, "largest_force_left_eV_per_angstrom": 0.075, "dopants": {"Ba": {"effective_coordination_number": 6.84, "oxygen_bond_angstrom": 2.721, "share_of_its_oxygens_on_Si": 0.25, "share_of_its_oxygens_on_Hf": 0.75}, "La": {"effective_coordination_number": 4.21, "oxygen_bond_angstrom": 2.365, "share_of_its_oxygens_on_Si": 0.57, "share_of_its_oxygens_on_Hf": 0.57}}, "Si_O_Si_bridges": 44, "oxygens_on_one_Si": 8, "O_O_bonds": 0}, "structure_from_the_learned_potentials": {"cell_angstrom": [10.5, 10.5, 28.0], "elements": "O O O O O Si Si O O O O O O O Si O O Si O O O Si Si Si Si O O Si O O O Si O Si O O O O O O O Si O O O Si O Si O O Si Si O O Si O Si O O Si Si O O O Si O Si O O Si O Si O O O O Hf Hf O Hf Hf O O O O O O O O Hf O O Hf Hf O Hf O Hf Hf O O O Hf O Hf Hf O Hf O Hf O O O O Hf O Hf Hf O Hf O Hf O Hf O O O O O O O O O O O O O O O Hf Hf Hf O O O Ba La La Ba O O O O", "tags": "000100001100000111100001011101001111100100100110101111101101001110011110211212212211111222212122211111211222112122121222111211122212112221212112111111111", "positions_angstrom": [[8.595, 2.858, 5.196], [7.49, 2.323, 7.506], [4.572, 2.184, 7.79], [2.771, 7.328, 14.385], [8.938, 7.068, 8.447], [7.246, 3.088, 6.097], [4.482, 1.883, 6.201], [7.182, 4.684, 6.38], [8.101, 2.904, 11.632], [4.768, 10.45, 9.438], [0.291, 10.341, 7.86], [3.583, 8.041, 5.744], [9.866, 8.601, 6.154], [5.073, 6.066, 6.308], [10.054, 2.414, 5.798], [9.961, 4.783, 11.687], [1.816, 6.231, 11.776], [4.804, 1.589, 9.349], [3.61, 2.261, 10.207], [5.875, 2.416, 5.517], [7.478, 7.368, 6.346], [3.532, 6.531, 6.348], [8.811, 2.454, 8.428], [4.11, 7.756, 13.594], [6.568, 6.095, 6.883], [8.928, 3.757, 9.346], [2.513, 10.045, 10.597], [3.101, 2.699, 11.7], [2.935, 6.519, 7.869], [3.429, 5.289, 10.017], [10.207, 0.818, 5.46], [3.209, 9.513, 6.332], [1.629, 3.476, 11.468], [8.523, 9.134, 11.272], [1.164, 9.802, 12.834], [2.722, 1.299, 12.529], [9.022, 1.161, 9.331], [2.65, 5.409, 5.534], [6.499, 6.269, 8.504], [6.194, 1.926, 10.172], [4.184, 0.282, 5.956], [2.167, 3.931, 6.075], [0.921, 5.352, 9.566], [8.343, 9.506, 7.973], [10.048, 2.59, 7.408], [7.696, 6.763, 9.534], [3.983, 3.631, 12.586], [9.527, 10.202, 8.87], [7.775, 5.567, 10.641], [0.786, 3.398, 5.372], [3.352, 6.562, 11.051], [2.591, 10.183, 12.231], [9.784, 9.369, 10.218], [3.636, 7.874, 10.121], [0.986, 4.923, 11.137], [2.064, 4.099, 7.71], [3.519, 9.391, 9.51], [3.812, 9.255, 12.897], [1.741, 9.798, 5.736], [8.645, 4.228, 10.858], [8.673, 8.107, 7.178], [3.147, 9.31, 7.934], [9.066, 8.648, 12.685], [5.476, 7.399, 14.444], [6.859, 1.689, 14.492], [3.262, 2.797, 5.671], [2.335, 5.307, 8.78], [7.516, 8.092, 10.46], [6.436, 1.449, 12.941], [7.116, 1.57, 11.478], [7.813, 0.11, 11.369], [0.245, 10.005, 6.27], [3.85, 2.815, 22.737], [4.988, 2.977, 19.051], [5.187, 8.31, 17.022], [1.408, 2.815, 22.798], [8.879, 1.144, 18.677], [2.558, 4.564, 22.372], [9.058, 8.064, 20.783], [0.917, 10.003, 17.246], [10.469, 6.313, 21.273], [9.098, 9.819, 22.734], [1.985, 4.479, 17.185], [2.521, 6.61, 18.293], [2.606, 9.606, 18.374], [5.048, 9.88, 19.126], [0.559, 9.761, 15.321], [9.098, 2.818, 22.736], [6.656, 2.816, 22.791], [2.557, 1.064, 22.371], [6.338, 1.066, 20.972], [4.993, 6.265, 19.179], [7.804, 4.566, 22.365], [3.539, 4.62, 18.632], [1.408, 9.812, 22.796], [10.471, 2.816, 21.267], [9.06, 1.072, 20.78], [0.879, 2.791, 17.449], [3.523, 1.058, 18.641], [7.801, 9.861, 18.288], [2.453, 2.803, 18.91], [10.036, 1.073, 17.035], [2.557, 8.063, 22.373], [7.487, 2.328, 17.987], [0.709, 6.071, 17.348], [5.219, 6.316, 21.263], [6.333, 4.566, 20.974], [7.804, 8.065, 22.365], [7.838, 7.278, 17.26], [5.846, 3.012, 17.008], [3.81, 1.066, 20.786], [0.1, 8.066, 17.217], [6.657, 6.317, 22.789], [3.85, 9.818, 22.743], [9.105, 8.179, 18.58], [3.809, 8.07, 20.786], [3.982, 8.016, 18.622], [7.807, 1.066, 22.363], [1.086, 1.065, 20.982], [10.473, 9.814, 21.267], [10.061, 6.408, 19.094], [9.271, 4.354, 15.318], [2.108, 1.184, 17.05], [5.22, 2.816, 21.264], [6.919, 0.326, 15.443], [4.311, 6.696, 12.318], [10.245, 2.615, 19.146], [1.084, 4.567, 20.986], [1.41, 6.314, 22.804], [3.853, 6.316, 22.74], [10.261, 9.876, 19.08], [6.658, 9.817, 22.791], [8.351, 2.451, 14.589], [4.903, 1.125, 17.179], [9.055, 4.572, 20.781], [3.806, 4.57, 20.783], [9.098, 6.315, 22.745], [4.621, 4.578, 16.957], [1.086, 8.06, 20.985], [6.136, 10.022, 17.168], [5.219, 9.817, 21.268], [6.9, 6.54, 15.627], [8.42, 6.1, 14.533], [6.335, 8.067, 20.974], [5.692, 2.632, 15.092], [3.116, 4.632, 14.631], [0.384, 7.795, 13.877], [10.448, 1.052, 14.17], [7.741, 4.962, 18.757], [7.218, 4.616, 16.227], [0.372, 5.838, 15.356], [0.452, 3.022, 15.235], [9.838, 4.418, 17.225]]}, "structure_after_r2SCAN": {"cell_angstrom": [10.5, 10.5, 28.0], "elements": "O O O O O Si Si O O O O O O O Si O O Si O O O Si Si Si Si O O Si O O O Si O Si O O O O O O O Si O O O Si O Si O O Si Si O O Si O Si O O Si Si O O O Si O Si O O Si O Si O O O O Hf Hf O Hf Hf O O O O O O O O Hf O O Hf Hf O Hf O Hf Hf O O O Hf O Hf Hf O Hf O Hf O O O O Hf O Hf Hf O Hf O Hf O Hf O O O O O O O O O O O O O O O Hf Hf Hf O O O Ba La La Ba O O O O", "tags": "000100001100000111100001011101001111100100100110101111101101001110011110211212212211111222212122211111211222112122121222111211122212112221212112111111111", "positions_angstrom": [[8.595, 2.858, 5.196], [7.49, 2.323, 7.506], [4.572, 2.184, 7.79], [2.503, 7.66, 14.308], [8.938, 7.068, 8.447], [7.246, 3.088, 6.097], [4.482, 1.883, 6.201], [7.182, 4.684, 6.38], [8.069, 2.927, 11.594], [4.649, 10.538, 9.531], [0.291, 10.341, 7.86], [3.583, 8.041, 5.744], [9.866, 8.601, 6.154], [5.073, 6.066, 6.308], [10.054, 2.414, 5.798], [9.876, 4.834, 11.65], [1.681, 6.298, 11.747], [4.735, 1.667, 9.354], [3.586, 2.438, 10.182], [5.875, 2.416, 5.517], [7.478, 7.368, 6.346], [3.532, 6.531, 6.348], [8.811, 2.454, 8.428], [3.839, 8.065, 13.508], [6.568, 6.095, 6.883], [8.885, 3.786, 9.317], [2.282, 10.221, 10.454], [3.019, 2.889, 11.648], [2.935, 6.519, 7.869], [3.379, 5.372, 10.052], [10.207, 0.818, 5.46], [3.209, 9.513, 6.332], [1.509, 3.558, 11.362], [8.36, 9.21, 11.216], [0.882, 10.16, 12.675], [2.625, 1.494, 12.437], [9.047, 1.171, 9.336], [2.65, 5.409, 5.534], [6.499, 6.269, 8.504], [6.149, 2.037, 10.097], [4.184, 0.282, 5.956], [2.167, 3.931, 6.075], [0.88, 5.427, 9.497], [8.343, 9.506, 7.973], [10.048, 2.59, 7.408], [7.67, 6.797, 9.516], [3.794, 3.884, 12.56], [9.527, 10.202, 8.87], [7.722, 5.611, 10.633], [0.786, 3.398, 5.372], [3.209, 6.658, 11.063], [2.338, 10.429, 12.083], [9.692, 9.384, 10.241], [3.442, 7.989, 10.159], [0.879, 5.013, 11.069], [2.064, 4.099, 7.71], [3.387, 9.49, 9.517], [3.535, 9.49, 12.728], [1.741, 9.798, 5.736], [8.578, 4.265, 10.816], [8.673, 8.107, 7.178], [3.147, 9.31, 7.934], [8.795, 8.76, 12.666], [5.221, 7.905, 14.348], [6.568, 2.012, 14.393], [3.262, 2.797, 5.671], [2.335, 5.307, 8.78], [7.408, 8.142, 10.386], [6.251, 1.617, 12.846], [7.004, 1.656, 11.423], [7.652, 0.184, 11.301], [0.245, 10.005, 6.27], [3.327, 3.302, 22.581], [4.51, 3.431, 18.895], [4.62, 8.803, 16.875], [0.885, 3.302, 22.641], [8.406, 1.608, 18.518], [2.034, 5.051, 22.216], [8.534, 8.551, 20.627], [0.467, 10.49, 17.112], [9.946, 6.8, 21.117], [8.575, 10.306, 22.577], [1.529, 4.944, 17.081], [2.032, 7.089, 18.145], [2.119, 10.089, 18.257], [4.563, 10.364, 18.981], [0.226, 10.272, 15.169], [8.574, 3.306, 22.58], [6.133, 3.303, 22.634], [2.033, 1.551, 22.215], [5.814, 1.554, 20.816], [4.499, 6.735, 19.019], [7.28, 5.053, 22.208], [3.095, 5.08, 18.465], [0.885, 10.3, 22.64], [9.948, 3.303, 21.111], [8.537, 1.559, 20.623], [0.436, 3.25, 17.343], [3.076, 1.538, 18.481], [7.322, 10.316, 18.179], [1.981, 3.265, 18.787], [9.602, 1.548, 16.91], [2.034, 8.55, 22.217], [7.024, 2.805, 17.848], [0.246, 6.523, 17.222], [4.696, 6.804, 21.107], [5.81, 5.054, 20.817], [7.281, 8.552, 22.209], [7.404, 7.75, 17.056], [5.409, 3.427, 16.806], [3.286, 1.554, 20.629], [-0.359, 8.54, 17.029], [6.134, 6.804, 22.633], [3.327, 10.306, 22.587], [8.645, 8.66, 18.408], [3.285, 8.557, 20.63], [3.467, 8.49, 18.472], [7.283, 1.554, 22.207], [0.562, 1.552, 20.825], [9.949, 10.301, 21.11], [9.558, 6.886, 18.937], [8.892, 4.716, 15.162], [1.674, 1.66, 16.909], [4.696, 3.303, 21.108], [6.563, 0.694, 15.381], [4.106, 6.874, 12.366], [9.751, 3.091, 19.006], [0.56, 5.054, 20.83], [0.887, 6.801, 22.648], [3.33, 6.804, 22.584], [9.786, 10.343, 18.927], [6.135, 10.304, 22.635], [8.034, 2.81, 14.481], [4.451, 1.571, 17.001], [8.532, 5.059, 20.624], [3.283, 5.057, 20.627], [8.575, 6.802, 22.588], [4.158, 4.965, 16.775], [0.562, 8.547, 20.828], [5.656, 10.441, 17.051], [4.696, 10.304, 21.111], [6.619, 6.938, 15.398], [8.117, 6.428, 14.33], [5.812, 8.554, 20.818], [5.391, 2.986, 14.903], [2.67, 4.98, 14.484], [0.119, 8.211, 13.897], [10.223, 1.52, 13.912], [7.238, 5.436, 18.59], [6.808, 5.034, 16.042], [0.013, 6.251, 15.247], [0.113, 3.464, 15.072], [9.394, 4.847, 17.074]]}, "run_times": ["melt and quench of 2 cells with the learned potential PET-MAD, 64 runs (153 atoms): 1,863 to 4,908 s each on 4 vCPUs (AMD EPYC, Intel Xeon).", "r²SCAN relaxation, 128 runs (153 atoms): 119 to 816 s each on 16 vCPUs (AMD EPYC, Intel Xeon).", "HSE06 single point, 4 runs (153 atoms): 329 to 444 s each on 16 vCPUs (AMD EPYC)."]}